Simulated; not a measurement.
{"formula": "MoS2", "space_group": "P6_3/mmc", "property": "point defect", "of": {"defect": "interstitial O"}, "method": {"name": "DD-RSH-CAM supercell at one k-point, with the atoms relaxed from where r²SCAN+rVV10 left them after a search in PBEsol, and corrected for its size, with r²SCAN+rVV10's changes of energy in a larger supercell of 114 atoms", "program": "VASP 6.6.1, with our DFT code for the band gap and the permittivities, and pydefect 0.10.1 for the correction", "known_error": "This sort of defect wasn't checked systematically, but donors' levels deeper than 0.1 eV were 0.4 eV from measured ones on average, and anion vacancies' 0.2 eV; those tests had no larger supercell and no relaxation in the hybrid. This method failed a later check on impurities of many sorts, though it would have passed without the cases in Ge. It missed 6 of 24 measured levels, and we allowed at most a fifth. With each missed one put at a band edge, it was off by 19% of the gap on average, and a guess of mid-gap by 28%. That leaves out 82 more, which it hadn't settled or hadn't been run for. Of the 17 in hosts other than Ge it missed 3, and was off by 14%, against that guess's 25%."}, "notes": ["Charges from 0 to −2 were calculated, in a supercell of 54 atoms whose images lie 9.5 Å apart. There, at one mean-value k-point, away from Γ, VASP relaxed eleven defect structures with PBEsol, and then, with r²SCAN+rVV10, the best at each charge that the defect held. A relaxation stops, often at its first step in the second functional, once it is predicted to gain under 4 meV more in the first or 8 meV in the second, and that gain is counted. One that runs out of steps may have up to 50 meV left. The size correction (after Kumagai and Oba) uses a static permittivity of 5.8 to 14.8 by axis.", "Only its likeliest places were calculated, so a lower one may have been missed. Only the nearest neighbours are listed, so longer bonds may be left out."], "caution": "The crystal's structure or ground state is in some doubt; see the notes after the results.", "values": {"host_band_gap_eV": 1.47, "stable_charges": [0], "further_charges_may_be_stable": true, "transition_levels": []}, "structure": {"cell": {"a": 3.173, "c": 12.435}, "sites": [["Mo", "2c", "1/3", "2/3", 0.25], ["S", "4f", "1/3", "2/3", 0.6249]], "relaxed_in": "r²SCAN+rVV10", "starting_structure": "a measured one from the Crystallography Open Database"}, "ground_state": {"method": "r²SCAN+rVV10", "program": "our DFT code", "energy_above_hull_meV_per_atom": 0, "magnetic_order": "none"}, "notes_on_the_results": {"notes": ["VASP then relaxed the perfect cell and two of the defect's structures in DD-RSH-CAM, on the same lattice but without dispersion forces. The perfect cell's atoms moved by up to 0.02 Å, which gained 0.23 eV, and the defect's structures were given the same moves beforehand. The valence-band top is the perfect cell's highest level, moved by r²SCAN's step from its k-point to the true top. The gap of 1.47 eV is DD-RSH-CAM's by our DFT code on r²SCAN's structure, less the 0.01 eV by which relaxing narrowed it at the cell's k-point. DD-RSH-CAM's share of exact exchange falls from 100% at short range to 8% at long range, which is the inverse of the crystal's electronic permittivity, and is half way between at 0.3 Å. Where a band edge is made of d levels whose shell isn't full, DD-RSH-CAM's gap can be far too wide: by 1 to 3 eV in the monoxides from MnO to NiO (Liu et al., 2020, J. Phys.: Condens. Matter 32, 015502). In our tests it is 0.7 eV too wide in TiO₂, whose shell is empty, and in LiCoO₂, whose cobalt has no moment, it is 6.5 eV where HSE06 gives 4.2.", "With r²SCAN+rVV10, VASP also relaxed the states that are stable or nearly so in a larger supercell, of 114 atoms whose images lie 13.8 Å apart, and corrected them likewise. That changed their energies by −0.05 eV at 0. DD-RSH-CAM wasn't run in that cell, and its energies at those charges are given the same changes.", "The defect is neutral at every Fermi level, with no level found in the gap. No positive state was found to be stable in the gap. No negative state was found to be stable in the gap.", "Counting from the valence-band top, the study from r²SCAN+rVV10's energies, in HSE06's gap of 1.5 eV, has no level in the gap.", "At a charge of 0, it has 1 S at 1.43 Å.", "The defect's own relaxation in DD-RSH-CAM gained 0.10 eV at 0 and 0.00 eV at −2.", "No run was made at a positive charge, since the search stops where PBEsol shows no level of the defect's own for more holes, so such a state isn't ruled out.", "The functionals r²SCAN+rVV10, HSE06 and DD-RSH-CAM agree that this defect stays neutral, with no donor or acceptor level. Further charges may be stable in each. These results aren't independent: each hybrid starts from r²SCAN+rVV10's structures and spins and tries no other charge, and r²SCAN+rVV10 takes HSE06's band edges.", "Across a series of dopants between the atoms in this crystal, r²SCAN+rVV10 and HSE06 mostly agree on the trend of the levels that both give as values. Among 18 dopants, 64 pairs of those levels have the same charges and lie at least 5% of the gap apart in some functional, and both put 55 of these pairs in the same order. That leaves out any level that one of them doesn't settle, on which they may agree less. On whether a dopant can turn positive, negative, both or neither anywhere in the gap, they agree for 22 of the 23 whose stable charges both give. DD-RSH-CAM has too few of those levels to be compared.", "The remaining notes are on the crystal's structure and ground state.", "At its size, the gap in r²SCAN+rVV10 is typically 20 to 40% too narrow, by our tests, and can be under half the real one."]}, "run_times": {"this_property": ["Our DFT code, r²SCAN DFPT permittivity and Born charges with their ground state (6 atoms, 243 k-points, further k-points of its own for the field's response): 32 s on 4 vCPUs (Intel Xeon).", "Our DFT code, RPA@r²SCAN dielectric matrix at one q-point with its ground state (6 atoms, 9 k-points, 973 empty bands, 150 eV screening cutoff): 5 s on 16 vCPUs (AMD EPYC).", "Our DFT code, DD-RSH-CAM single point (6 atoms, 243 k-points): 16 s on 16 vCPUs (AMD EPYC).", "Our DFT code, DD-RSH-CAM's screened stand-in single point with band energies (6 atoms, 243 k-points, bands at 4 k-points): 43 s on 16 vCPUs (AMD EPYC).", "Our DFT code, r²SCAN single point, 2 runs (6 atoms): 4 s (98 k-points) and 9 s (432 k-points) on 4 vCPUs (Intel Xeon).", "Our DFT code, r²SCAN single point with band energies, 4 runs (6 atoms): from 7 s (98 k-points, bands at 8 k-points) to 11 s (98 k-points, bands at 79 k-points) on 4 vCPUs (Intel Xeon), summing to 34 s.", "Our DFT code, HSE06 single point with band energies (6 atoms, 243 k-points, bands at 4 k-points): 47 s on 16 vCPUs (Intel Xeon).", "Our DFT code, r²SCAN DFPT Γ-point phonons, permittivity and Born charges with their ground state (6 atoms, 243 k-points, further k-points of its own for the field's response): 12 s on 16 vCPUs (Intel Xeon).", "pydefect, finite-size charge corrections, 7 runs: 2 to 3 s each on 4 vCPUs (AMD EPYC), summing to 17 s.", "Its runs, timed or not, include those on the perfect crystal, and the semilocal search for the defect's structures."]}}